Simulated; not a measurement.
{"series": "MoO* → Mo* + O* on Mo₃Si(110)", "what_changes": "the layer that covers the face", "about": "These values are gathered from the members' own records, and the series may have further members that aren't given here. A pair of members is compared in the methods that have both. The methods disagree on it if two put it in opposite orders, each by more than any stated margin, and it's otherwise too close to tell if one is within that margin. Signs are counted likewise. A percentage is null where the mean size is within the margin. Agreement between methods doesn't show that they're right.", "quantities": [{"quantity": "the top above the reactants, in eV", "methods_and_checks": ["Plane-wave PAW DFT. rev-vdW-DF2 made the structures and vibrations, from starts that learned potentials proposed, and r²SCAN+rVV10, optB88-vdW and RPBE are single points on those structures. optB88-vdW is close kin to rev-vdW-DF2, so their agreement shows little. RPBE has no dispersion, so it binds large fragments too weakly, to the slab and to each other. A star marks what is adsorbed. Energies are electronic, with no zero-point energy unless they say so. PET-MAD ran with D3 dispersion. A covered cell keeps its whole layer, and no barrier to getting through that is counted. Against 15 barriers of small molecules on Ru, Rh, Ir and NiAl, derived from measurements (three are those of functionals that match molecular beams, one of them RPBE), the mean absolute error was 0.41 eV (46% of the mean size) in rev-vdW-DF2, 0.50 (55%) in r²SCAN+rVV10, 0.35 (39%) in optB88-vdW and 0.16 (18%) in RPBE. On average rev-vdW-DF2 put the 7 from the gas 0.56 eV (77%) too low, the 5 splittings on the surface 0.29 eV (31%) too low and the 3 recombinations 0.28 eV (22%) too high. In rev-vdW-DF2, 29 differences between them of over 0.2 eV (0.87 on average) were 58% off, and 86% had the right sign. So rev-vdW-DF2 missed our pass mark (0.2 eV and 25%, with differences under 50% off and 85% right in sign). RPBE met it. Trends between faces are barely tested. No measured case had a halogen, a precursor or a large ligand, or was on Mo or a silicide. That check is of clean faces. Among spectators only two values were checked, water's binding among O on Ru and CO's barrier to burning among O on Rh (with 0.44 of a layer, against the measured 0.5), and the mean absolute error was 0.18 eV (20% of the mean size) in rev-vdW-DF2, 0.33 (37%) in r²SCAN+rVV10, 0.18 (21%) in optB88-vdW and 0.27 (30%) in RPBE. These are too few for a pass."], "members": [{"member": "none", "rev-vdW-DF2": 0.93, "r²SCAN+rVV10": 0.95, "optB88-vdW": 0.92, "RPBE": 1.0}, {"member": "Si*, 20 in the cell, or 14.8 a nm²", "note": "Its own record lists doubts. ", "rev-vdW-DF2": 0.7, "r²SCAN+rVV10": 0.67, "optB88-vdW": 0.72, "RPBE": 0.71}], "agreement": {"margin": 0.05, "all methods but RPBE": {"on_each_member's_sign": {"agree": 2, "disagree": 0}, "on_each_pair's_order": {"agree": 1, "disagree": 0}}, "all methods": {"on_each_member's_sign": {"agree": 2, "disagree": 0}, "on_each_pair's_order": {"agree": 1, "disagree": 0}}, "r²SCAN+rVV10 against rev-vdW-DF2": {"on_each_member's_sign": {"agree": 2, "disagree": 0}, "on_each_pair's_order": {"agree": 1, "disagree": 0}, "mean_difference": -0.005, "mean_absolute_difference_as_percent_of_the_mean_size": 3.1, "mean_absolute_difference_in_changes_between_members_as_percent_of_their_mean_size": 21.7}, "optB88-vdW against rev-vdW-DF2": {"on_each_member's_sign": {"agree": 2, "disagree": 0}, "on_each_pair's_order": {"agree": 1, "disagree": 0}, "mean_difference": 0.005, "mean_absolute_difference_as_percent_of_the_mean_size": 1.8, "mean_absolute_difference_in_changes_between_members_as_percent_of_their_mean_size": 13.0}, "RPBE against rev-vdW-DF2": {"on_each_member's_sign": {"agree": 2, "disagree": 0}, "on_each_pair's_order": {"agree": 1, "disagree": 0}, "mean_difference": 0.04, "mean_absolute_difference_as_percent_of_the_mean_size": 4.9, "mean_absolute_difference_in_changes_between_members_as_percent_of_their_mean_size": 26.1}}}]}